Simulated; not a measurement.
{"formula": "Nb2WSe2S4", "space_group": "Cm", "property": "magnetic moments under pressure", "method": {"name": "r²SCAN+rVV10, from cells of slightly less and more volume with the shape and atoms relaxed, at 0 K", "program": "dft", "known_error": "In our tests of r²SCAN on three strongly magnetic metals, the net moment's fall with pressure was within 12% of the measured one in two of them, but three times too small in YFe₂, and in 29 crystals whose d ln m/d ln V was 1 or more, another meta-GGA found no magnetic order in half, and typically differed by a factor of two in the rest."}, "notes": ["Its molecules, chains or layers are only weakly bound to one another, so the modulus, and any slope per GPa, is rough.", "The values leave out spin–orbit coupling."], "caution": "The crystal's structure or ground state is in some doubt; see the notes after the results.", "values": {"log_moment_slope_with_log_volume": 5.92, "hydrostatic_bulk_modulus_GPa": 38.9}, "structure": {"cell": {"a": 5.761, "b": 10, "c": 6.513, "beta": 107.13}, "sites": [["Nb", "4b", 0, 0.1652, 0], ["W", "2a", 0.4943, 0, 0.0021], ["Se", "4b", 0.2526, 0.3364, 0.2747], ["S", "2a", 0.0905, 0, 0.7521], ["S", "2a", 0.2534, 0, 0.2483], ["S", "4b", 0.08, 0.3379, 0.7594]], "relaxed_in": "r²SCAN+rVV10", "starting_structure": "a calculated one, made by putting other elements into a structure from the Materials Project or the Crystallography Open Database and relaxing it with the learned potential PET-OMat"}, "ground_state": {"method": "r²SCAN+rVV10", "program": "dft", "energy_above_hull_meV_per_atom": 37, "magnetic_order": "ferromagnetic", "kind_of_order_is_decided_in_this_method": false}, "notes_on_the_results": {"notes": ["With 2% less and more volume (steps of 0.02 in ln V), and the shape and atoms relaxed, in the same magnetic order, the pressure changes by +0.87 and −0.69 GPa, which is a bulk modulus of 38.9 GPa. Each 1% of volume changes a by 0.12%, b by 0.13% and c by 0.69%, and the angles too.", "The integral of the spin density's size, which is 0.06 μB per atom, changes by −12.75% when squeezed and by +10.92% when stretched, so d ln m/d ln V is 5.92. The net moment changes by −0.063 and +0.053 μB per formula unit.", "The remaining notes are on the crystal's structure and ground state.", "DFT often gives a metal weak moments that the real one lacks, so this one's may not be real."]}, "run_times": {"this_property": ["r²SCAN+rVV10 relaxation in a fixed cell, 7 runs (9 atoms, 567 k-points, spin-polarised): from 37 s (1 step) to 2.0 min (6 steps) on 16 vCPUs (AMD EPYC), summing to 9.2 min."]}}